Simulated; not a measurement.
{"formula": "ScNi2Al", "space_group": "Fm-3m", "property": "orbital make-up of the electronic states", "method": {"name": "r²SCAN, with Löwdin's projections of the states", "program": "our DFT code", "known_error": "In our tests on 61 crystals, our DFT code and VASP agreed within 0.05 eV on a centre and 1 point on a share nine times in ten, but another choice of orbitals often changes a share by 10 to 60% of itself, and typically moves a centre by 0.1 eV, or by 0.3 for an early metal's d and 0.7 for a metal's p."}, "notes": ["Our DFT code projects the states on free atoms' orbitals, made orthogonal by Löwdin's method, and our own script averages over energy, so counts and shares are approximate.", "A shell's centre is the mean energy of the middle 80% of its filled states, over all its element's atoms, and its marks are the means around their 10% and 90% points. Its count includes its share of the bonds, so a formally empty shell has one too.", "Energies are from the Fermi level, and states are counted down to −12 eV, or −17 for Sc 3d and Al 3p. A shell may have gaps between its marks, so its centre is a mean and needn't be a level. Weight in a distant band can pull a mark far out, and the centre too.", "Densities of states are of both spins, and are converged to about 5%, except beside narrow peaks and in dips. Those at the Fermi level are averaged over about 0.1 eV, so beside a steep edge they take in its tail.", "The rest of the states lies in shells that aren't named, such as most elements' outer s, or in no orbital, as between the atoms. Most metals' empty p shells aren't projected on, so their neighbours' counts and shares take in part of that weight.", "The d shell of Sc is wide enough to take in part of the neighbours' states, so its weight in the filled states and at the Fermi level can be too high."], "values": {"filled_shells": {"Sc 3d": {"electrons_per_atom": 2.0, "centre_eV": -2.55, "lower_mark_eV": -5.1, "upper_mark_eV": -0.5}, "Ni 3d": {"electrons_per_atom": 8.9, "centre_eV": -2.11, "lower_mark_eV": -3.2, "upper_mark_eV": -1.1}, "Al 3p": {"electrons_per_atom": 2.6, "centre_eV": -3.16, "lower_mark_eV": -5.5, "upper_mark_eV": -0.6}}, "states_at_the_fermi_level_per_eV_per_atom": 0.54, "mean_states_per_eV_per_atom_in_ranges_from_the_fermi_level": {"−1.5 to 0 eV": 0.68, "−0.3 to 0 eV": 0.64, "0 to 0.3 eV": 0.51, "0 to 1.5 eV": 0.44}, "shares_at_the_fermi_level_percent": {"Ni 3d": 51, "Sc 3d": 19, "Al 3p": 18, "the rest": 11}, "states_at_the_fermi_level_per_eV_per_atom_of_its_element": {"Sc 3d": 0.42, "Ni 3d": 0.56, "Al 3p": 0.39}}, "structure": {"cell": {"a": 6.007}, "sites": [["Sc", "4a", 0, 0, 0], ["Ni", "8c", 0.25, 0.25, 0.25], ["Al", "4b", 0.5, 0.5, 0.5]], "relaxed_in": "r²SCAN", "starting_structure": "a calculated one from the Materials Project"}, "ground_state": {"method": "r²SCAN", "program": "our DFT code", "energy_above_hull_meV_per_atom": 0, "magnetic_order": "none"}, "notes_on_the_results": {"notes": ["Within 1.5 eV of the Fermi level the density of states, per eV and atom and averaged over about 0.1 eV, is highest (1.90) at the lower end of that range. Within 1.5 eV of the Fermi level it is lowest (0.14) at −0.75 eV."]}, "run_times": {"this_property": ["Our DFT code, r²SCAN single point with density of states (4 atoms, 10×10×10 k-mesh, 19×19×19 k-mesh for the density of states): 5 s on 4 vCPUs (AMD EPYC)."]}}